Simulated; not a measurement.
{"formula": "C16H18Cu4I4N6", "space_group": "P-1", "property": "effective masses", "method": {"name": "r²SCAN+rVV10 without spin–orbit coupling or phonons, as the bare bands' conductivity masses, averaged over each edge's carriers at 300 K", "program": "The DFT code and BoltzTraP2 26.3.1"}, "notes": ["A carrier's mass is the harmonic mean over directions.", "The distance to the next band is the least at one k-point, among the states within 0.1 eV of the edge.", "A density-of-states mass gives the effective density of states at 300 K, and can lie under the conductivity mass where a band isn't parabolic.", "Spin–orbit coupling on its heavy atoms can change the masses markedly.", "Values are capped at 50 mₑ. A heavier mass is only rough, and the interpolation's noise can make it far too light.", "Coordinates of k are in the reciprocal axes of the conventional cell.", "The remaining notes are on the crystal's structure and ground state.", "r²SCAN binds monovalent Cu in halides too weakly against divalent Cu and the metal, by 0.3 to 0.5 eV for each Cu atom in our tests against measurement. So it makes the real CuCl, CuBr and CuI unstable, and halides with less Cu too stable.", "r²SCAN+rVV10 puts Cu's and Ag's filled d levels too high, so such a compound's gap is typically 0.6 to 1.1 eV too narrow, and can close."], "caution": "Some of these results are doubtful; see the notes after them.", "structure": {"cell": {"a": 7.651, "b": 7.549, "c": 11.117, "alpha": 104.32, "beta": 104.78, "gamma": 96.83}, "sites": [["Cu", "2i", 0.0096, 0.4228, 0.0908], ["Cu", "2i", 0.1345, 0.7925, 0.209], ["C", "2i", 0.1565, 0.1192, 0.4471], ["C", "2i", 0.1765, 0.2811, 0.5537], ["C", "2i", 0.2189, 0.7431, 0.7435], ["C", "2i", 0.2787, 0.8704, 0.6678], ["C", "2i", 0.2931, 0.8353, 0.8856], ["C", "2i", 0.4353, 0.9891, 0.1473], ["C", "2i", 0.464, 0.9605, 0.9334], ["C", "2i", 0.4877, 0.9317, 0.7088], ["N", "2i", 0.1405, 0.9913, 0.36], ["N", "2i", 0.2017, 0.7955, 0.9649], ["N", "2i", 0.2742, 0.8722, 0.0969], ["H", "2i", 0.0693, 0.7004, 0.7168], ["H", "2i", 0.1644, 0.4011, 0.5157], ["H", "2i", 0.0717, 0.2619, 0.6027], ["H", "2i", 0.2158, 0.9933, 0.6853], ["H", "2i", 0.2305, 0.7985, 0.5638], ["H", "2i", 0.275, 0.6153, 0.7239], ["H", "2i", 0.3133, 0.3078, 0.6236], ["H", "2i", 0.4488, 0.1882, 0.3216], ["H", "2i", 0.4715, 0.9655, 0.338], ["I", "2i", 0.2128, 0.3296, 0.9268], ["I", "2i", 0.2804, 0.5415, 0.3122]], "relaxed_in": "r²SCAN+rVV10", "starting_structure": "a measured one from the Crystallography Open Database"}, "values": {"electron_mass_mₑ": 12, "electron_masses_by_direction_mₑ": {"at 5° from a": 7.4, "at 2° from b": 9.2, "at 2° from the normal to the ab plane": "over 50"}, "electron_density_of_states_mass_mₑ": 7.2, "effective_density_of_conduction_states_at_300_K_per_cm3": 4.9e+20, "conduction_bottom_at": "zone-boundary point k = (0.5, 0, 0)", "distance_to_the_next_conduction_band_eV": 0.2, "hole_mass_mₑ": 35, "hole_masses_by_direction_mₑ": {"at 32° from [1−11]": 20, "at 20° from the normal to the ac plane": 50, "at 19° from [10−1]": "over 50"}, "hole_density_of_states_mass_mₑ": 20, "effective_density_of_valence_states_at_300_K_per_cm3": 2.2e+21, "valence_top_at": "zone-boundary point k = (0.5, 0, 0)", "distance_to_the_next_valence_band_eV": 0.0}, "ground_state": {"method": "r²SCAN+rVV10", "program": "dft", "energy_above_hull_meV_per_atom": 229, "magnetic_order": "none"}, "notes_on_the_results": {"notes": ["Electrons, whose edge lies at the zone-boundary point k = (0.5, 0, 0): 7.37 mₑ at 5° from a, 9.17 at 2° from b and 96 at 2° from the normal to the ab plane, with a harmonic mean of 11.8. Their density-of-states mass, with all bands and valleys, is 7.25 mₑ. At the edge's own wavevector, the next band lies 0.34 eV higher. Among the states within 0.1 eV of the edge, that vertical distance falls to about 0.20 eV.", "Holes, whose edge lies at the zone-boundary point k = (0.5, 0, 0): 20.0 mₑ at 32° from [1−11], 49.6 at 20° from the normal to the ac plane and 65 at 19° from [10−1], with a harmonic mean of 35.1. Their density-of-states mass, with all bands and valleys, is 19.5 mₑ. At the edge's own wavevector, the next band lies 0.04 eV lower. Among the states within 0.1 eV of the edge, that vertical distance falls to zero.", "HSE06 puts the valence top at zone-boundary point k = (0.5, 0.5, −0.5), so the holes' masses may differ from these.", "With spin–orbit coupling the valence top is at Γ, so the holes' masses may differ from these.", "The gap of these bands, 1.00 eV, is well under HSE06's with spin–orbit coupling, 1.74, so their edges may be other states than the real ones, or have other shapes."], "on_the_method": {"known_error": "We have no test on bands as narrow as its electrons' and holes', whose masses depend strongly on the functional, and whose real carriers often hop as small polarons."}}, "run_times": {"this_property": ["r²SCAN+rVV10 single point with band energies, 5 runs (48 atoms, 18 k-points): from 10 s (bands at 1 k-point) to 78 s (bands at 320 k-points) on 16 vCPUs (AMD EPYC), summing to 3.6 min.", "BoltzTraP2, band interpolation and Boltzmann transport (48 atoms, 8 bands, 304 irreducible k-points): 4 s on 4 vCPUs (Intel Xeon).", "Together these used 58 vCPU-minutes."]}}